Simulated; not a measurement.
{"formula": "GeS", "space_group": "Pnma", "property": "the gap and the moments in a hybrid functional", "method": {"name": "a hybrid functional, starting from the crystal as relaxed in r²SCAN+rVV10", "program": "dft", "settings": {"hybrid": "r2SCAN0"}, "run_in": "r²SCAN0", "as_run": ["The DFT code calculated the crystal as relaxed in r²SCAN+rVV10, with no atom moved, in r²SCAN0, which has 25% exact exchange at every range, with the rest of exchange and correlation from r²SCAN."], "in_general": "Bands and any moments are made self-consistent in the hybrid from the ground state's magnetic order, with atoms held and without spin–orbit coupling. The less a crystal screens, the more exact exchange it needs. In our tests against 125 nonmagnetic solids' measured gaps, HSE06 was mostly nearer where PBE0 gave under 5 eV, which averaged 0.5 too wide. PBE0 was nearer above. Beyond 6.5 eV both fell short. The DFT code gives the levels and the moments, and our own scripts find the band edges among them."}, "notes": ["The DFT code calculated the crystal as relaxed in r²SCAN+rVV10, with no atom moved, in r²SCAN0, which has 25% exact exchange at every range, with the rest of exchange and correlation from r²SCAN."], "structure": {"cell": {"a": 10.574, "b": 3.604, "c": 4.424}, "sites": [["Ge", "4c", 0.1244, 0.25, 0.1302], ["S", "4c", 0.3476, 0.25, 0.9902]], "relaxed_in": "r²SCAN+rVV10", "starting_structure": "a measured one from the Crystallography Open Database"}, "values": {"band_gap_by_r²SCAN0_in_eV": 2.49}, "notes_on_the_results": {"notes": ["Band gap (r²SCAN0): 2.49 eV, direct, at Γ. r²SCAN+rVV10's own gap is 1.29 eV, and direct."]}, "run_times": {"this_calculation": ["r²SCAN0 single point with band energies (8 atoms, 96 k-points, bands at 5 k-points): 81 s on 16 vCPUs (Intel Xeon)."]}}